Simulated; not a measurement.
{"material": "amorphous Ta₅₂Al₃₅Zr₁₃ oxide", "family": "amorphous high-κ oxides", "design": {"base": "Ta", "second": "Zr", "second_percent": 13, "third": "Al", "third_percent": 35, "fourth": null, "fourth_percent": 0, "nitrogen": 0}, "nominal_atomic_percent": {"Al": 11.35, "O": 67.59, "Ta": 16.86, "Zr": 4.21}, "method": "One cell of this glass, which learned potentials quenched from the melt and DFT then relaxed. One cell's values scatter about the glass's. Springs kept the hot anions from pairing. So fast a quench leaves more disorder than a real glass has, and the composition may really crystallise or unmix. VASP then calculated the cells in r²SCAN+rVV10 at one k-point, without spin. A cell counts as relaxed if no force is over 0.15 eV/Å. A learned potential proposes how the ions follow a strain or a field, and directions in which it slides are pinned. That can leave one cell's modulus a fifth too high. The moduli are Voigt's averages, an upper bound. Neighbours are counted within 1.32 times the cation's usual distance to its three nearest anions, and their means are over the cations. The mean bond length averages each kind of bond's median. The formation energy is from the elements' crystals and molecules, whose runs had their own cutoff and k-meshes, with no correction. The electrons' responses are plain r²SCAN's. The spectrum is of independent electrons on a finer mesh, with the empty bands raised by HSE06's shift. Tauc's line is fitted where α is 30,000 to 200,000 per cm, and no gap is given where it ends well below the cells' lowest transitions. The index is at 633 nm, from ε∞ in a finite field, with that spectrum's dispersion.", "check_against_measurements": {"summary": "Against measurements on dense films and bulk glasses of oxides and oxynitrides, this method's mean error, and its root-mean-square error in a change, were: density 1% low and 5% (45 cases); Young's modulus 18% low and 21% (29 cases); index 1% high and 3% (34 cases); dielectric constant κ 3% low and 37% (76 cases); Tauc gap 13% low and 23% (31 cases, and 1 with no value). Over amorphous materials of all sorts, they were 1% high and 2% for 50 bond lengths, and 1% high and 13% for 53 coordination numbers. No formation energy or thermal conductivity was compared.", "properties": {"density": {"bar": "met", "least_change_taken_as_resolved": "12%"}, "Young's modulus": {"bar": "missed, with an error in a change of 21% (23% among films), against a bar of 11% and 64% for predicting no change", "least_change_taken_as_resolved": "26%"}, "refractive index": {"bar": "missed, with an error in a change of 4.1% among films, against a bar of 3.5% and 19% for predicting no change", "least_change_taken_as_resolved": "7%"}, "dielectric constant κ": {"bar": "missed, with an error in a change of 37% (45% among films), against a bar of 15% and 90% for predicting no change", "least_change_taken_as_resolved": "57%"}, "Tauc gap": {"bar": "missed, with an error in a change of 23%, against a bar of 9% and 39% for predicting no change", "least_change_taken_as_resolved": "26%"}, "mean bond length": {"bar": "missed, with an error in a change of 2.7% among films, against a bar of 2% and 22% for predicting no change", "least_change_taken_as_resolved": "4%"}, "mean coordination number": {"bar": "missed, with an error in a change of 13% (15% among films), against a bar of 10% and 69% for predicting no change", "least_change_taken_as_resolved": "17%"}}}, "atoms_in_the_cell": {"Al": 11, "O": 67, "Ta": 17, "Zr": 4}, "density_g_per_cm3": 6.207, "youngs_modulus_gpa": 106.369, "mean_coordination": 5.344, "mean_bond_length_angstrom": 1.939, "formation_energy_ev_per_atom": -3.139, "static_dielectric_constant": 14.013, "refractive_index": 1.975, "tauc_gap_ev": 4.83, "bulk_modulus_gpa": 93.764, "shear_modulus_gpa": 40.57, "electronic_dielectric_constant": 3.767, "hse06_gap_between_levels_at_gamma_ev": 4.541, "failures": [], "structure_from_the_learned_potential": {"cubic_cell_side_angstrom": 10.927, "positions_angstrom": {"Al": [[9.876, 5.79, 10.056], [0.594, 8.719, 3.22], [1.516, 4.718, 8.86], [6.869, 0.01, 5.709], [4.34, 0.812, 4.535], [0.053, 2.654, 7.028], [3.524, 0.867, 10.049], [9.91, 7.495, 7.518], [6.625, 0.037, 9.066], [3.087, 2.428, 7.119], [4.283, 2.367, 1.885]], "O": [[2.701, 0.027, 0.391], [7.645, 9.523, 4.889], [1.139, 10.196, 2.237], [0.105, 7.028, 3.868], [4.211, 3.487, 8.14], [6.614, 6.969, 9.653], [5.905, 6.842, 6.455], [0.999, 1.942, 0.016], [8.917, 5.808, 5.374], [8.233, 6.98, 7.441], [9.614, 2.844, 8.064], [8.086, 3.089, 4.71], [6.882, 0.069, 10.789], [3.405, 6.281, 5.182], [4.846, 3.307, 3.309], [2.259, 9.398, 8.404], [8.399, 4.99, 9.545], [3.495, 8.842, 6.339], [8.427, 0.492, 6.405], [0.471, 5.546, 1.349], [2.765, 3.508, 1.84], [4.831, 0.01, 9.221], [4.302, 5.855, 2.697], [6.436, 5.028, 4.418], [10.558, 3.524, 5.525], [10.461, 7.266, 9.238], [4.661, 9.134, 1.174], [0.336, 0.943, 6.736], [3.626, 1.064, 2.869], [10.163, 1.059, 4.33], [6.162, 1.902, 1.831], [1.961, 6.405, 8.671], [1.366, 4.761, 4.158], [6.068, 1.234, 4.678], [2.541, 4.179, 10.228], [4.771, 5.608, 10.655], [2.84, 1.113, 8.438], [4.708, 8.496, 8.835], [7.614, 9.608, 8.624], [0.446, 9.607, 10.327], [7.846, 10.329, 2.274], [4.26, 9.995, 4.091], [2.621, 7.842, 10.863], [6.883, 4.662, 1.905], [10.28, 9.502, 4.292], [0.128, 6.364, 6.716], [0.15, 4.536, 9.984], [8.111, 7.217, 3.079], [0.129, 2.926, 2.284], [2.381, 8.408, 3.452], [8.426, 2.427, 2.437], [6.919, 1.608, 8.368], [5.741, 10.154, 6.894], [8.882, 6.199, 0.596], [5.583, 7.794, 4.01], [10.175, 8.341, 2.036], [9.707, 4.853, 3.318], [4.248, 2.244, 0.016], [1.533, 3.434, 7.615], [3.351, 3.113, 5.508], [6.365, 3.834, 10.11], [9.765, 0.443, 0.951], [7.134, 4.197, 7.375], [8.385, 2.302, 10.582], [3.625, 0.729, 6.205], [10.241, 9.122, 6.974], [6.316, 7.046, 1.139]], "Ta": [[6.986, 5.56, 10.854], [4.412, 3.879, 9.899], [10.047, 10.704, 5.961], [1.153, 3.664, 0.878], [8.564, 9.06, 3.348], [7.879, 1.045, 1.008], [9.941, 6.37, 2.228], [3.828, 8.034, 4.732], [3.827, 10.297, 7.608], [7.97, 3.056, 8.838], [10.811, 5.52, 5.084], [6.038, 6.32, 2.905], [1.482, 8.075, 9.442], [7.263, 5.592, 6.192], [0.612, 0.086, 0.566], [9.818, 2.761, 3.787], [6.769, 3.147, 3.342]], "Zr": [[3.304, 10.027, 2.239], [3.288, 4.53, 4.148], [4.705, 7.752, 10.704], [6.543, 8.174, 7.926]]}}, "structure_relaxed_by_dft": {"cubic_cell_side_angstrom": 10.877, "positions_angstrom": {"Al": [[9.972, 5.701, 10.242], [0.589, 8.671, 3.242], [1.548, 4.677, 8.676], [6.82, 0.126, 5.739], [4.181, 1.072, 4.589], [0.079, 2.591, 6.937], [3.48, 0.905, 10.052], [9.881, 7.403, 7.559], [6.575, 10.871, 8.915], [3.114, 2.358, 7.048], [4.211, 2.409, 1.811]], "O": [[2.663, 0.068, 0.444], [7.625, 9.571, 4.953], [1.116, 10.129, 2.261], [0.148, 6.943, 3.769], [4.232, 3.498, 7.963], [6.566, 6.92, 9.609], [5.927, 6.817, 6.393], [0.933, 1.883, 10.783], [8.898, 5.806, 5.3], [8.221, 6.871, 7.446], [9.617, 2.779, 7.993], [8.078, 3.125, 4.705], [6.888, 0.022, 10.661], [3.456, 6.27, 5.225], [4.805, 3.411, 3.149], [2.214, 9.356, 8.376], [8.471, 4.903, 9.66], [3.639, 8.778, 6.39], [8.395, 0.584, 6.416], [0.166, 5.53, 1.01], [2.689, 3.504, 1.679], [4.785, 0.019, 9.271], [4.201, 5.92, 2.699], [6.332, 4.968, 4.415], [10.542, 3.48, 5.445], [10.465, 7.149, 9.262], [4.593, 9.106, 1.235], [0.376, 0.881, 6.657], [3.561, 1.154, 2.864], [10.063, 1.009, 4.294], [6.1, 1.852, 1.823], [2.021, 6.367, 8.574], [1.44, 4.705, 4.148], [6.007, 1.371, 4.668], [2.539, 4.099, 10.052], [4.725, 5.564, 10.595], [2.806, 1.145, 8.454], [4.706, 8.49, 8.824], [7.651, 9.516, 8.592], [0.421, 9.503, 10.305], [7.741, 10.293, 2.31], [4.219, 10.068, 4.157], [2.59, 7.747, 10.848], [6.868, 4.684, 1.886], [10.217, 9.401, 4.336], [0.132, 6.289, 6.69], [0.181, 4.391, 9.752], [8.039, 7.167, 3.11], [0.102, 2.913, 2.185], [2.369, 8.41, 3.534], [8.341, 2.405, 2.439], [6.895, 1.62, 8.363], [5.795, 10.253, 7.02], [8.721, 6.365, 0.593], [5.621, 7.825, 3.968], [10.062, 8.348, 2.083], [9.714, 4.823, 3.272], [4.263, 2.278, 10.854], [1.587, 3.405, 7.412], [3.474, 2.824, 5.297], [6.36, 3.818, 10.029], [9.691, 0.408, 0.989], [7.152, 4.186, 7.395], [8.388, 2.284, 10.572], [3.593, 0.672, 6.261], [10.167, 9.044, 7.011], [6.227, 7.035, 1.153]], "Ta": [[6.968, 5.527, 10.829], [4.426, 3.873, 9.748], [9.96, 10.616, 5.965], [1.094, 3.604, 0.693], [8.478, 9.042, 3.381], [7.791, 1.01, 0.984], [9.758, 6.39, 2.229], [3.877, 8.052, 4.739], [3.801, 10.243, 7.679], [8.0, 3.034, 8.829], [10.788, 5.46, 5.042], [5.98, 6.284, 2.898], [1.477, 7.985, 9.406], [7.268, 5.54, 6.164], [0.579, 0.044, 0.572], [9.786, 2.716, 3.709], [6.701, 3.043, 3.392]], "Zr": [[3.281, 10.053, 2.311], [3.35, 4.563, 4.168], [4.677, 7.73, 10.698], [6.553, 8.1, 7.92]]}}, "run_times": ["melt and quench on the learned potential PET-MAD-S 1.6 (with VASP's single points, to correct its pressure), 6 runs (98 to 102 atoms): 7,859 to 9,002 s each on 4 vCPUs (AMD EPYC).", "r²SCAN+rVV10 relaxation in VASP, 6 runs (98 to 102 atoms): 445 to 1,576 s each on 16 vCPUs (AMD EPYC, Intel Xeon).", "r²SCAN response to a field in VASP, 4 runs (98 to 102 atoms): 1,772 to 3,295 s each on 16 vCPUs (AMD EPYC).", "r²SCAN+rVV10 force constants in VASP, 4 runs (98 to 102 atoms): 566 to 738 s each on 16 vCPUs (AMD EPYC).", "r²SCAN+rVV10 elastic constants in VASP, 6 runs (98 to 102 atoms): 838 to 2,524 s each on 16 vCPUs (AMD EPYC, Intel Xeon).", "HSE06 levels in VASP, 4 runs (98 to 102 atoms): 187 to 270 s each on 16 vCPUs (AMD EPYC).", "r²SCAN optical spectrum in VASP, 4 runs (98 to 102 atoms): 585 to 931 s each on 16 vCPUs (AMD EPYC)."]}